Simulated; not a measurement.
{"formula": "MnWF6", "space_group": "R-3", "property": "electric field gradients and quadrupole couplings", "method": {"name": "r²SCAN+U (U = 1.7 eV on Mn and 3 eV on W)", "program": "dft", "known_error": "In our tests on 74 crystals, none a known magnet or with a U, 83 quadrupole couplings lay typically 10% from the measured ones, but small ones can be far off, and in four salts with nearly degenerate d orbitals Fe's Mössbauer splittings were mostly 1.6 to 3 times too large."}, "notes": ["The gradients are for atoms at rest. Vzz is the tensor's principal value of largest size. A coupling is the size of eQVzz/h, for the isotope's tabulated quadrupole moment Q (Stone, IAEA, INDC(NDS)-0833, 2021).", "Spin–orbit coupling is left out, which can move the gradients at and beside W. In our tests it moved some heavy elements' by next to nothing, and Bi's in Bi₂Se₃ by over half.", "We haven't compared a gradient at W with measurement, so the known error doesn't cover it.", "The gradients are those of the magnetic state, whose order, uneven filling of the orbitals or slight distortion can give a site a gradient or an asymmetry that the structure's symmetry forbids. Where it makes a site's atoms differ, the largest is given. An NQR line leaves out the hyperfine field of that order, which would split it.", "The remaining notes are on the crystal's structure and ground state.", "The gap in r²SCAN+U may be too narrow, but a U on Mo or W can also open a gap in a crystal that is really a metal.", "The magnetic orders were compared without spin–orbit coupling, which is strong on W, and can change which is lowest.", "r²SCAN+U can choose the wrong magnetic order, or give one to a crystal that really has none."], "caution": "The crystal's structure or ground state is in some doubt; see the notes after the results.", "structure": {"cell": {"a": 5.205, "c": 14.66}, "sites": [["Mn", "3a", 0, 0, 0], ["W", "3b", 0, 0, 0.5], ["F", "18f", 0.0149, 0.38, 0.248]], "relaxed_in": "r²SCAN+U (U = 1.7 eV on Mn and 3 eV on W)", "starting_structure": "a calculated one from the Alexandria database"}, "values": {"sites": {"Mn": {"Vzz_1e21_V_per_m2": -0.91, "asymmetry": 0.0, "Vzz_axis": "along c", "isotope": "55Mn", "quadrupole_coupling_size_MHz": 7.25, "highest_NQR_line_MHz": 2.17}, "W": {"Vzz_1e21_V_per_m2": 32.1, "asymmetry": 0.0}, "F": {"Vzz_1e21_V_per_m2": 10.2, "asymmetry": 0.18}}}, "ground_state": {"method": "r²SCAN+U", "program": "dft", "energy_above_hull_meV_per_atom": 0, "magnetic_order": "ferrimagnetic"}, "notes_on_the_results": {"notes": ["By Löwdin's projections, Mn's d orbitals hold 5.17 electrons, and dxy + dx²−y² − (dxz + dyz)/2 − dz² is −0.01, with z along the axis of Vzz. These counts move charge from anions to cations, so they compare only between sites with like neighbours, and to about 0.03 electron. A positive imbalance makes Vzz more positive, but uneven p orbitals, which aren't counted, often outweigh it.", "The remaining notes are on the crystal's structure and ground state.", "The electrons with a U may settle in several states, and this is the lowest that a search found in this cell."]}, "run_times": {"this_property": ["r²SCAN+U single point with electric field gradients (8 atoms, 7×7×7 k-mesh, spin-polarised): 21 s on 4 vCPUs (AMD EPYC).", "r²SCAN+U single point (8 atoms, 7×7×7 k-mesh, spin-polarised): 26 s on 4 vCPUs (AMD EPYC).", "Together these used 3.1 vCPU-minutes."]}}